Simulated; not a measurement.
{"formula": "MnIrPt14", "space_group": "Amm2", "property": "relaxed structure and formation energy", "method": {"name": "r²SCAN", "program": "dft", "known_error": "On magnetic metals in our tests, it missed measured formation enthalpies by 0.08 eV per atom and volumes by 2% on average. Its competing phases and elements may have used any of our builds. Put on one zero, their energies agreed within 0.13 meV per atom in nine of ten, but about one magnetic run in fifty ended in another state."}, "notes": ["A learned potential took the relaxation's first steps, and DFT finished it. No distortion of lower symmetry was looked for, except any that an order of spins or orbitals brings, so the crystal may be unstable against one.", "The values with spin–orbit coupling rest on a further run, with no atom moved and the spins started along c. All the others leave it out.", "The hull is built from a list of measured and predicted phases of these elements, in the same method. Most of those were relaxed by a learned potential and then loosely by DFT, which in a few left the potential's cell as it was.", "In our tests the cohesive energies of 22 transition metals missed by 0.4 eV per atom on average, and a compound carries its elements' errors in proportion.", "The states at the Fermi level are averaged over about 0.1 eV.", "A label such as Pt1 counts that element's sites, in the structure's order.", "The formation energy is relative to antiferromagnetic δ-Mn (lower in r²SCAN than its usual form), fcc Ir and fcc Pt.", "Our list of phases has no other structure of this formula, so none was compared.", "r²SCAN can give a metal moments that are too large, or that the real one lacks, and can choose the wrong order."], "values": {"formation_energy_eV_per_atom": -0.076, "energy_above_hull_meV_per_atom": 59, "cohesive_energy_eV_per_atom": 5.69, "band_gap_eV": 0.0, "states_at_fermi_level_per_eV_per_atom": 1.51, "unenhanced_sommerfeld_coefficient_mJ_per_K2_per_mol_of_atoms": 3.55, "density_g_per_cm3": 20.35, "volume_Å3_per_atom": 15.19, "magnetic_order": "antiferromagnetic", "kind_of_order_is_decided_in_this_method": true, "net_moment_μB_per_formula_unit": 0.0, "formation_energy_with_spin_orbit_eV_per_atom": -0.073, "band_gap_with_spin_orbit_eV": 0.0, "states_at_fermi_level_with_spin_orbit_per_eV_per_atom": 1.38, "dimensions_of_bonding": 3, "is_polar": true, "nearest_neighbours_Å": {"Ir–Pt": 2.74, "Mn–Pt": 2.74, "Pt–Pt": 2.75}, "neighbours": {"Mn": "10 Pt (6 at 2.74, 2 at 2.77 and 2 at 2.78 Å) and 2 Ir at 2.77 Å [anticuboctahedron]", "Ir": "10 Pt (6 at 2.74, 2 at 2.77 and 2 at 2.78 Å) and 2 Mn at 2.77 Å [anticuboctahedron]", "Pt1, Pt2 and Pt6": "12 Pt at 2.76 to 2.85 Å [anticuboctahedron]", "Pt3": "11 Pt at 2.75 to 2.82 Å and 1 Mn at 2.77 Å [cuboctahedron]", "Pt4": "11 Pt at 2.75 to 2.83 Å and 1 Ir at 2.77 Å [cuboctahedron]", "Pt5": "2 Ir at 2.74 and 2.78 Å, 2 Mn at 2.74 and 2.78 Å and 8 Pt (3 at 2.76 and 5 at 2.77 Å) [anticuboctahedron]", "Pt7": "1 Mn at 2.74 Å, 1 Ir at 2.74 Å and 10 Pt at 2.75 to 2.85 Å [cuboctahedron]"}, "lowest_mixture_of_other_formulas": [{"formula": "MnPt8", "space_group": "I4/mmm", "share_of_atoms": 0.562, "formation_energy_eV_per_atom": -0.241, "structure_is_by_analogy": true}, {"formula": "Pt", "share_of_atoms": 0.375}, {"formula": "Ir", "share_of_atoms": 0.062}], "energy_above_that_mixture_meV_per_atom": 59}, "structure": {"cell": {"a": 9.191, "b": 5.531, "c": 9.56}, "sites": [["Mn", "2a", 0, 0, 0], ["Ir", "2a", 0, 0, 0.4992], ["Pt", "2b", 0.5, 0, 0.1656], ["Pt", "2b", 0.5, 0, 0.6659], ["Pt", "4c", 0.2474, 0, 0.8339], ["Pt", "4c", 0.2469, 0, 0.3339], ["Pt", "4d", 0, 0.2499, 0.7521], ["Pt", "4e", 0.5, 0.25, 0.9161], ["Pt", "8f", 0.2431, 0.25, 0.0819]], "relaxed_in": "r²SCAN", "before_relaxation": {"source": "a calculated one from the Alexandria database", "space_group": "Amm2", "cell": {"a": 9.234, "b": 5.579, "c": 9.65}, "sites": [["Mn", "2a", 0, 0, 0], ["Ir", "2a", 0, 0, 0.4993], ["Pt", "2b", 0.5, 0, 0.1647], ["Pt", "2b", 0.5, 0, 0.6645], ["Pt", "4c", 0.2469, 0, 0.8341], ["Pt", "4c", 0.2476, 0, 0.3339], ["Pt", "4d", 0, 0.2499, 0.7522], ["Pt", "4e", 0.5, 0.2498, 0.9151], ["Pt", "8f", 0.2425, 0.2495, 0.0819]]}}, "run_times": {"relaxation_and_ground_state": ["The learned potential PET-OMat, first guess at the structure, which DFT may not use (16 atoms): 13 s on 4 vCPUs (Intel Xeon).", "r²SCAN single point (16 atoms, 48 k-points, spin-polarised): 2.0 min on 4 vCPUs (Intel Xeon).", "r²SCAN single point, 9 runs (spin-polarised): from 20 s (16 atoms, 128 k-points, light settings) to 4.1 min (16 atoms, 1,008 k-points) on 16 vCPUs (Intel Xeon), summing to 15 min.", "r²SCAN relaxation, 4 runs (spin-polarised): from 44 s (16 atoms, 180 k-points, 5 steps) to 8.4 min (32 atoms, 384 k-points, 4 steps) on 16 vCPUs (Intel Xeon), summing to 18 min.", "r²SCAN single point with band energies (32 atoms, 384 k-points, bands at 96 k-points, spin-polarised): 7.5 min on 16 vCPUs (Intel Xeon).", "r²SCAN single point with density of states (32 atoms, 48 k-points, 384-point k-mesh for the density of states, spin-polarised): 2.5 min on 16 vCPUs (Intel Xeon).", "r²SCAN+SOC single point with density of states (32 atoms, 48 k-points, 384-point k-mesh for the density of states): 6.9 min on 16 vCPUs (Intel Xeon).", "Together these used 13 vCPU-hours."]}}